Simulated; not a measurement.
{"formula": "SrCaPd4", "space_group": "F-43m", "property": "Bader charges", "method": {"name": "r²SCAN, with Bader's analysis of the density", "program": "our DFT code", "known_error": "In our tests on over 100 crystals, our DFT code's and VASP's mean charges of an element differed by 0.01 e in the median, and by about 0.3 e at most, in perchlorates, where our DFT code's match a calculation with all the electrons."}, "notes": ["A Bader charge is not an oxidation state: in a salt it's usually smaller, and in an alloy it also counts how the atoms share the space.", "Our own script averages the atoms' charges, and gives any maximum of the density on a bond between two like atoms of a non-metal or metalloid to those atoms.", "Electrons between the atoms, as in an electride, count as an atom's unless the density has a maximum there."], "structure": {"cell": {"a": 7.766}, "sites": [["Sr", "4a", 0, 0, 0], ["Ca", "4c", 0.25, 0.25, 0.25], ["Pd", "16e", 0.6247, 0.6247, 0.6247]], "relaxed_in": "r²SCAN", "starting_structure": "a calculated one from the Alexandria database"}, "values": {"mean_charges_e": {"Sr": 1.32, "Ca": 1.38, "Pd": -0.68}, "mean_basin_volumes_Å3": {"Sr": 17.6, "Ca": 13.8, "Pd": 21.4}}, "ground_state": {"method": "r²SCAN", "program": "our DFT code", "energy_above_hull_meV_per_atom": 9, "magnetic_order": "none"}, "run_times": {"this_property": ["Our DFT code, r²SCAN single point with Bader charges (6 atoms, 9×9×9 k-mesh): 11 s on 4 vCPUs (AMD EPYC)."]}}